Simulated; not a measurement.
{"material": "amorphous SiO₂/largely crystalline HfO₂ with an oxide layer of 50% Nb and 50% Tl", "family": "dipole layers between amorphous silica and largely crystalline hafnia", "design": {"dopant": "Nb", "codopant": "Tl", "share": 50}, "added_cations_1e14_per_cm2": {"Nb": 3.63, "Tl": 3.63}, "method": "Learned potentials made this structure. NEP89 quenched the two films, and PET-MAD relaxed them, and then, with every mass set to 25 u, melted the middle of the stack at 5000 K, held it at 3200 K for 4.5 ps, cooled it to 1400 K in 9 ps and then to 100 K, and relaxed it. r²SCAN at 500 eV (PAW, Γ point, dipole correction) then relaxed it for up to 12 steps, towards 0.12 eV/Å. Atoms tagged 0 stayed where the potentials put them, and those tagged 2 moved as one body. The undoped stacks' and crystalline oxides' values were calculated beforehand in the DFT code, with the same PAW files. A threshold shift is the vacuum step of a blank, which is the same stack with a layer of HfO₂, less this stack's.", "check_against_measurements": "This method missed its check: for six elements, differences between mean shifts were 0.32 V off, where 0.25 was allowed and predicting no change gives 0.44. That supports a large change's direction, and not its size. The other quantities are unchecked. No measured shift was compared for Nb. No measured shift was compared for Tl.", "limits": "There is no silicon channel, gate metal or fixed charge, and the layer was put at the interface by hand. The potentials have no explicit long-range electrostatics. PET-MAD's energies favour large dipoles more than r²SCAN's do, so it probably exaggerates differences between layers. The slab's free faces can set its gap. The melt's height is fixed by an assumed volume for each oxide, which the added thickness mostly repeats.", "note": "This is one small glass. Its step scatters from glass to glass by 0.6 to 1.2 V, depending on the layer, so only the mean of many is a prediction. A state's shares are as the DFT code divides it among the atoms, and another division would give other shares.", "zero_of_the_shifts": "The blank only adds HfO₂ to HfO₂, which should shift nothing, yet its vacuum step lies 0.26 ± 0.05 V from that of the stack with no layer, for an unknown cause. So the zero of these shifts is unsure by about that much, and those from the blank were mostly more negative than the measured ones.", "threshold_shift_of_all_cells_V": {"mean": -0.577, "standard_error": 0.077, "cells": 125, "mean_from_the_stack_with_no_layer": -0.313}, "r2SCAN": {"vacuum_step_hafnia_less_silica_eV": -0.493, "slab_gap_eV": 3.358, "highest_filled_state_shares": {"O": 0.66, "Si": 0.0, "Hf": 0.06, "Nb": 0.0, "Tl": 0.28}, "lowest_empty_state_shares": {"O": 0.31, "Si": 0.0, "Hf": 0.05, "Nb": 0.57, "Tl": 0.07}, "threshold_shift_V": -1.096, "largest_force_left_eV_per_angstrom": 0.056, "dopants": {"Nb": {"effective_coordination_number": 4.46, "oxygen_bond_angstrom": 1.898, "share_of_its_oxygens_on_Si": 0.12, "share_of_its_oxygens_on_Hf": 0.76}, "Tl": {"effective_coordination_number": 2.79, "oxygen_bond_angstrom": 2.507, "share_of_its_oxygens_on_Si": 0.09, "share_of_its_oxygens_on_Hf": 0.82}}, "Si_O_Si_bridges": 46, "oxygens_on_one_Si": 4, "O_O_bonds": 0}, "structure_from_the_learned_potentials": {"cell_angstrom": [10.5, 10.5, 30.0], "elements": "O Si O O Si O O O O O O O Si Si O O Si Si O O Si O O O O O O Si Si O Si Si O Si Si Si O Si O O O Si Si O O O O O Si Si O O Si Si O O O O O O Si O O O O Si O O O O Si O O O O Hf O O Hf O O O O O O O Hf O O O O O O Hf O O O O Hf O O O Hf Hf O O Hf Hf O O O O O O O O Hf O Hf O Hf Hf O Hf O Hf O Hf O Hf Hf O Hf O O Hf O Hf Hf O O Hf O Hf Nb O O Tl O O Tl O O O Nb Tl O Nb O O O O Tl Nb", "tags": "11101010001001110000010010011111101100010101111100010010000101001011001012222211221111222121212211221211112221111112122212222121211121212221121111111111111111111111", "positions_angstrom": [[1.218, 6.167, 12.399], [1.638, 7.678, 11.939], [0.006, 1.358, 10.664], [10.174, 3.996, 5.445], [5.959, 3.096, 11.04], [6.128, 1.006, 5.923], [7.416, 3.62, 10.763], [4.032, 7.667, 8.546], [0.287, 7.834, 7.761], [8.171, 8.088, 8.11], [4.194, 10.282, 13.343], [9.475, 1.37, 5.836], [5.433, 10.312, 6.817], [3.254, 3.908, 9.669], [9.689, 9.177, 10.064], [8.846, 10.313, 12.044], [9.619, 8.668, 8.51], [2.504, 10.096, 7.079], [2.319, 4.42, 5.823], [2.261, 8.677, 6.276], [0.765, 8.012, 6.216], [6.906, 7.118, 10.159], [1.303, 0.606, 6.706], [10.314, 9.224, 5.606], [8.242, 7.63, 12.324], [5.412, 8.695, 6.5], [7.575, 3.194, 5.747], [2.096, 4.874, 12.003], [4.252, 9.082, 12.277], [5.746, 1.57, 10.468], [6.735, 7.295, 11.752], [9.285, 0.256, 10.51], [10.313, 3.955, 9.968], [4.936, 7.294, 7.242], [5.067, 4.861, 13.016], [0.781, 2.79, 10.593], [6.409, 2.52, 8.049], [6.594, 1.3, 9.11], [6.242, 6.45, 7.689], [2.208, 2.64, 9.804], [8.523, 5.543, 8.669], [9.297, 8.835, 12.669], [10.264, 0.127, 6.49], [8.093, 0.914, 9.663], [1.218, 3.479, 12.056], [3.02, 8.073, 12.712], [6.022, 5.923, 12.252], [5.748, 8.446, 12.294], [9.132, 2.937, 6.153], [0.816, 5.0, 6.077], [6.099, 10.469, 8.3], [1.972, 7.844, 10.35], [6.217, 2.586, 6.424], [9.75, 4.507, 8.542], [5.414, 5.15, 14.578], [9.269, 3.171, 7.757], [0.504, 5.069, 7.675], [4.152, 6.164, 6.366], [0.719, 6.55, 5.513], [4.027, 9.38, 10.698], [3.755, 4.588, 6.596], [2.506, 5.108, 10.458], [2.544, 9.824, 8.671], [3.454, 4.271, 8.16], [0.351, 8.533, 12.367], [7.463, 6.754, 8.682], [4.705, 3.858, 10.328], [5.579, 3.368, 12.634], [3.888, 0.28, 6.676], [4.923, 3.544, 6.098], [3.165, 8.628, 9.552], [9.679, 10.195, 7.953], [0.03, 3.819, 17.095], [2.731, 2.414, 22.535], [0.006, 2.406, 22.73], [4.135, 7.655, 23.025], [2.764, 0.657, 24.486], [8.015, 0.658, 24.486], [10.396, 7.651, 19.296], [7.524, 3.51, 16.157], [10.499, 5.902, 22.734], [8.009, 4.156, 24.501], [6.612, 9.479, 15.01], [9.079, 5.986, 18.947], [9.586, 1.737, 14.881], [6.566, 0.672, 20.537], [9.382, 4.153, 23.026], [2.759, 4.154, 24.496], [0.325, 0.651, 24.545], [8.237, 7.924, 16.852], [2.723, 5.9, 22.538], [3.825, 6.038, 18.961], [7.973, 5.9, 22.54], [7.716, 5.898, 20.456], [7.982, 2.416, 22.54], [0.006, 9.4, 22.726], [9.331, 9.326, 19.006], [3.871, 7.599, 20.867], [1.473, 2.405, 24.118], [8.012, 7.653, 24.491], [1.316, 7.627, 20.764], [5.571, 7.66, 24.555], [5.248, 0.52, 14.848], [2.554, 2.245, 20.468], [9.15, 4.204, 20.864], [6.632, 4.1, 20.693], [4.135, 4.157, 23.025], [6.724, 2.408, 24.122], [5.252, 9.405, 22.733], [4.653, 2.42, 15.208], [1.449, 0.638, 20.138], [1.384, 3.918, 20.214], [1.102, 5.964, 18.776], [3.851, 4.19, 20.875], [3.782, 2.345, 18.914], [0.321, 7.654, 24.55], [10.258, 4.341, 19.08], [5.575, 0.657, 24.548], [9.387, 7.651, 23.022], [5.568, 4.156, 24.554], [7.931, 9.551, 20.414], [4.141, 0.658, 23.021], [2.76, 7.653, 24.493], [6.719, 5.906, 24.125], [5.256, 2.409, 22.732], [7.763, 2.351, 20.403], [5.249, 5.908, 22.739], [5.169, 0.693, 19.014], [2.73, 9.404, 22.537], [2.448, 5.882, 20.405], [2.503, 9.368, 20.354], [6.27, 5.862, 18.987], [1.472, 9.401, 24.118], [6.629, 9.545, 18.726], [7.982, 9.404, 22.538], [5.142, 4.095, 19.272], [0.318, 4.152, 24.552], [9.392, 0.653, 23.02], [6.722, 9.405, 24.12], [4.054, 9.296, 19.015], [6.308, 2.444, 18.776], [1.468, 5.9, 24.122], [6.554, 7.738, 20.546], [9.112, 2.489, 16.741], [6.841, 8.944, 16.872], [9.08, 7.639, 20.919], [9.251, 9.217, 14.239], [3.064, 8.857, 16.63], [1.436, 8.88, 18.578], [5.378, 7.741, 17.276], [2.087, 5.229, 16.469], [3.912, 0.607, 20.859], [6.912, 1.294, 13.997], [3.448, 4.908, 12.904], [5.153, 7.517, 19.242], [0.321, 0.339, 17.991], [9.041, 0.72, 20.937], [5.695, 3.781, 15.831], [9.017, 2.622, 18.785], [8.102, 0.474, 16.569], [4.766, 4.359, 17.237], [5.091, 0.23, 16.862], [8.677, 4.189, 12.62], [8.356, 0.342, 14.703]]}, "structure_after_r2SCAN": {"cell_angstrom": [10.5, 10.5, 30.0], "elements": "O Si O O Si O O O O O O O Si Si O O Si Si O O Si O O O O O O Si Si O Si Si O Si Si Si O Si O O O Si Si O O O O O Si Si O O Si Si O O O O O O Si O O O O Si O O O O Si O O O O Hf O O Hf O O O O O O O Hf O O O O O O Hf O O O O Hf O O O Hf Hf O O Hf Hf O O O O O O O O Hf O Hf O Hf Hf O Hf O Hf O Hf O Hf Hf O Hf O O Hf O Hf Hf O O Hf O Hf Nb O O Tl O O Tl O O O Nb Tl O Nb O O O O Tl Nb", "tags": "11101010001001110000010010011111101100010101111100010010000101001011001012222211221111222121212211221211112221111112122212222121211121212221121111111111111111111111", "positions_angstrom": [[1.194, 6.11, 12.371], [1.607, 7.629, 11.931], [-0.013, 1.344, 10.679], [10.174, 3.996, 5.445], [5.927, 3.053, 11.068], [6.128, 1.006, 5.923], [7.383, 3.582, 10.788], [4.032, 7.667, 8.546], [0.287, 7.834, 7.761], [8.171, 8.088, 8.11], [4.186, 10.123, 13.454], [9.475, 1.37, 5.836], [5.433, 10.312, 6.817], [3.245, 3.879, 9.664], [9.707, 9.163, 10.058], [8.838, 10.254, 12.05], [9.619, 8.668, 8.51], [2.504, 10.096, 7.079], [2.319, 4.42, 5.823], [2.261, 8.677, 6.276], [0.765, 8.012, 6.216], [6.878, 7.022, 10.175], [1.303, 0.606, 6.706], [10.314, 9.224, 5.606], [8.235, 7.565, 12.305], [5.412, 8.695, 6.5], [7.575, 3.194, 5.747], [2.111, 4.834, 12.008], [4.23, 8.994, 12.312], [5.737, 1.537, 10.464], [6.724, 7.194, 11.78], [9.275, 0.226, 10.533], [10.308, 3.945, 9.965], [4.936, 7.294, 7.242], [5.069, 4.762, 13.127], [0.773, 2.768, 10.585], [6.409, 2.52, 8.049], [6.594, 1.3, 9.11], [6.242, 6.45, 7.689], [2.184, 2.619, 9.769], [8.523, 5.543, 8.669], [9.265, 8.785, 12.69], [10.264, 0.127, 6.49], [8.084, 0.888, 9.68], [1.235, 3.435, 12.044], [2.998, 7.976, 12.703], [6.061, 5.833, 12.391], [5.719, 8.346, 12.283], [9.132, 2.937, 6.153], [0.816, 5.0, 6.077], [6.099, 10.469, 8.3], [1.943, 7.828, 10.34], [6.217, 2.586, 6.424], [9.75, 4.507, 8.542], [5.34, 4.94, 14.719], [9.269, 3.171, 7.757], [0.504, 5.069, 7.675], [4.152, 6.164, 6.366], [0.719, 6.55, 5.513], [3.992, 9.358, 10.74], [3.755, 4.588, 6.596], [2.514, 5.08, 10.463], [2.544, 9.824, 8.671], [3.454, 4.271, 8.16], [0.327, 8.486, 12.394], [7.463, 6.754, 8.682], [4.683, 3.805, 10.339], [5.556, 3.28, 12.666], [3.888, 0.28, 6.676], [4.923, 3.544, 6.098], [3.15, 8.621, 9.564], [9.679, 10.195, 7.953], [-0.18, 3.453, 17.475], [2.442, 2.023, 22.89], [-0.284, 2.015, 23.085], [3.846, 7.264, 23.38], [2.474, 0.266, 24.841], [7.726, 0.267, 24.842], [10.16, 7.258, 19.686], [7.315, 3.221, 16.461], [10.21, 5.511, 23.089], [7.72, 3.766, 24.856], [6.486, 9.229, 15.284], [8.817, 5.602, 19.301], [9.428, 1.46, 15.227], [6.273, 0.295, 20.943], [9.093, 3.762, 23.381], [2.47, 3.763, 24.851], [0.035, 0.26, 24.9], [8.068, 7.711, 17.138], [2.433, 5.509, 22.893], [3.541, 5.617, 19.263], [7.683, 5.509, 22.895], [7.45, 5.516, 20.799], [7.693, 2.025, 22.895], [-0.284, 9.01, 23.081], [9.141, 8.945, 19.391], [3.606, 7.178, 21.194], [1.184, 2.014, 24.473], [7.723, 7.262, 24.846], [1.054, 7.238, 21.158], [5.281, 7.269, 24.91], [5.111, 0.253, 15.092], [2.296, 1.848, 20.82], [8.865, 3.821, 21.216], [6.345, 3.714, 21.038], [3.846, 3.766, 23.38], [6.435, 2.017, 24.477], [4.962, 9.014, 23.088], [4.569, 2.184, 15.372], [1.204, 0.238, 20.485], [1.114, 3.511, 20.582], [0.847, 5.569, 19.161], [3.59, 3.81, 21.213], [3.53, 1.966, 19.255], [0.031, 7.263, 24.905], [9.997, 3.95, 19.453], [5.286, 0.266, 24.903], [9.098, 7.26, 23.377], [5.279, 3.766, 24.909], [7.689, 9.197, 20.744], [3.852, 0.268, 23.376], [2.471, 7.262, 24.848], [6.43, 5.515, 24.48], [4.967, 2.018, 23.088], [7.49, 1.971, 20.76], [4.959, 5.517, 23.094], [4.941, 0.32, 19.373], [2.44, 9.013, 22.892], [2.191, 5.479, 20.77], [2.273, 8.974, 20.7], [6.004, 5.449, 19.331], [1.182, 9.01, 24.473], [6.552, 9.447, 18.957], [7.692, 9.013, 22.893], [4.885, 3.682, 19.588], [0.028, 3.761, 24.907], [9.103, 0.262, 23.375], [6.433, 9.014, 24.475], [3.876, 8.917, 19.37], [6.068, 2.052, 19.13], [1.179, 5.51, 24.477], [6.287, 7.412, 20.758], [8.874, 2.169, 17.086], [6.655, 8.702, 17.181], [8.791, 7.246, 21.274], [9.152, 9.071, 14.277], [2.854, 8.559, 16.943], [1.254, 8.447, 18.944], [5.223, 7.451, 17.652], [1.806, 4.92, 16.867], [3.648, 0.225, 21.21], [6.798, 1.04, 14.261], [3.456, 4.863, 12.915], [4.855, 7.068, 19.539], [0.103, -0.054, 18.339], [8.774, 0.35, 21.28], [5.532, 3.579, 16.038], [8.749, 2.254, 19.123], [7.927, 0.186, 16.862], [4.605, 4.017, 17.497], [4.837, -0.105, 17.088], [8.645, 4.055, 12.672], [8.206, 0.08, 14.986]]}, "run_times": ["melt and quench of 2 cells with the learned potential PET-MAD, 64 runs (164 atoms): 2,164 to 11,485 s each on 4 vCPUs (AMD EPYC, Intel Xeon).", "r²SCAN relaxation, 126 runs (164 atoms): 118 to 1,470 s each on 16 vCPUs (AMD EPYC, Intel Xeon).", "HSE06 single point, 4 runs (164 atoms): 446 to 1,003 s each on 16 vCPUs (AMD EPYC, Intel Xeon)."]}